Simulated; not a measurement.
{"formula": "Ag2GeO3", "space_group": "P2_12_12_1", "property": "point defect", "of": {"defect": "Al on Ge's site"}, "method": {"name": "HSE06 supercell at one k-point, with the atoms held where r²SCAN left them after a search in PBEsol, and corrected for its size", "program": "VASP 6.6.1, with our DFT code for the band gap and the permittivities, and pydefect 0.10.1 for the correction", "known_error": "Only two deep acceptors' levels were checked, which were 0.06 and 0.13 eV deeper than measured; it binds localised holes less deeply than our study in r²SCAN, by up to 2 eV in the widest gaps."}, "notes": ["Only the nearest neighbours are listed, so longer bonds may be left out.", "The remaining notes are on the crystal's structure and ground state.", "r²SCAN puts Cu's and Ag's filled d levels too high, so such a compound's gap is typically 0.8 to 1.5 eV too narrow, and can close."], "caution": "Some of these results are doubtful; see the notes after them.", "structure": {"cell": {"a": 4.655, "b": 6.985, "c": 10.569}, "sites": [["Ag", "4a", 0.0174, 0.1039, 0.2729], ["Ag", "4a", 0.0905, 0.1292, 0.6245], ["Ge", "4a", 0.019, 0.6319, 0.5646], ["O", "4a", 0.1516, 0.9154, 0.959], ["O", "4a", 0.1945, 0.6436, 0.7107], ["O", "4a", 0.2279, 0.3282, 0.9404]], "relaxed_in": "r²SCAN", "starting_structure": "a calculated one from the Materials Project"}, "values": {"host_band_gap_eV": 1.31, "stable_charges": [0, -1], "further_charges_may_be_stable": true, "transition_levels": [{"charges": "0/-1", "above_valence_band_eV": 0.38, "below_conduction_band_eV": 0.93}]}, "ground_state": {"method": "r²SCAN", "program": "our DFT code", "energy_above_hull_meV_per_atom": 15, "magnetic_order": "none"}, "notes_on_the_results": {"notes": ["Charges from +1 to −1 were calculated, in a supercell of 96 atoms whose images lie 11.6 Å apart. There, at one mean-value k-point, away from Γ, VASP relaxed six defect structures with PBEsol, and then, with r²SCAN, the best at each charge that the defect held. A relaxation stops, often at its first step in the second functional, once it is predicted to gain under 4 meV more in the first or 8 meV in the second, and that gain is counted. One that runs out of steps may have up to 50 meV left. The size correction (after Kumagai and Oba) uses a static permittivity of 9.2 to 9.7 by axis, from our DFT code's perturbation theory with r²SCAN. That functional gives this crystal a direct gap of only 0.51 eV, so the permittivity is a rough one, from a coarse k-mesh that avoids the points of high symmetry.", "VASP then ran HSE06 on two of the defect's structures and on the perfect cell, with the atoms held. Those are the states that were stable in r²SCAN or might become so, and the hybrid hasn't tested any other charge. The valence-band top is the perfect cell's highest level, moved by r²SCAN's step from its k-point to the true top, and the gap of 1.3 eV is HSE06's by our DFT code.", "As the Fermi level rises through the gap, the defect's charge goes from 0 to −1. (0/−1) lies 0.38 eV above the valence-band top and 0.93 eV below the conduction-band bottom. No positive state was found to be stable in the gap (but no starting structure put a second hole into the first one's distortion).", "Counting from the valence-band top, the study from r²SCAN's energies, in the same gap, has (0/−1) at 0.57 eV. That study's energy at a charge of 0 isn't plain r²SCAN's, whose self-interaction tends to spread a carrier. The trapped hole's energy is taken from its orbital, as calculated in the same structure without that carrier.", "At a charge of −1, it has 4 O at 1.73 to 1.78 Å, where Ge had 4 O at 1.73 to 1.79 Å. At a charge of 0, with one unpaired electron and 60% of the atoms' spin on one Ag and one O, it has 4 O at 1.75 to 1.78 Å, where Ge had 4 O at 1.73 to 1.79 Å.", "With self-interaction taken out, the study in r²SCAN traps a hole 0.57 eV from the valence-band top, at a charge of 0. Methods can differ by half an eV or more on such a carrier, even on one structure."]}, "run_times": {"this_property": ["Our DFT code, r²SCAN single point (24 atoms, 36 k-points): 24 s on 4 vCPUs (AMD EPYC).", "Our DFT code, HSE06 single point with band energies (24 atoms, 64 k-points, bands at 1 k-point): 2.7 min on 32 vCPUs (AMD EPYC).", "Our DFT code, r²SCAN single point with band energies (24 atoms, 64 k-points, bands at 4 k-points): 1.7 min on 4 vCPUs (Intel Xeon).", "Our DFT code, r²SCAN DFPT permittivity and Born charges with their ground state (24 atoms, 30 k-points): 5.7 min on 16 vCPUs (AMD EPYC).", "Our DFT code, r²SCAN DFPT Γ-point phonons with their ground state (24 atoms, 30 k-points): 79 min on 16 vCPUs (AMD EPYC).", "pydefect, finite-size charge corrections, 12 runs: 2 to 4 s each on 4 vCPUs (AMD EPYC), summing to 27 s.", "Its runs, timed or not, include those on the perfect crystal, and the semilocal search for the defect's structures."]}}